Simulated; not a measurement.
{"case": "Cl as an interstitial at the interface of HfSi₂(010) on Si(001)", "method": "The results below are calculated by density functional theory, and not measured. Each follows the name of its functional. The learned potential PET-MAD relaxed 229 starting structures. From its lowest, the roomiest holes and displacements of the best, r²SCAN in our DFT code (PAW, 500 eV, Gaussian smearing of 0.1 eV) relaxed 26 to 0.02 eV/Å on a shifted 3×3 k-mesh, and gave the listed sites' values on 6×6. The slab has a dipole correction. Its two ends are held, at the distance that PET-MAD's relaxation or else the clean cell gave, unless r²SCAN's stress across it was over 0.3 GPa and so reset that. HSE06, also in our DFT code, ran on the whole cell at r²SCAN's structures. Its value is its difference from r²SCAN on 4×4, added to r²SCAN's. Taking that on 3×3 instead moves the energies and shifts that are given by up to 0.02 eV. Band edges are the bulk crystal's in the same functional, placed in the cell by the potential at its atoms. For the lower density, only each region's lowest site, and any undistorted rival of a distorted one, were relaxed again by r²SCAN in a wider cell, with spin where they had it and values on 2×2. The meshes leave a change of under about 0.03 eV between the densities unresolved. A site has spin only where a moment is given. Nothing has spin–orbit coupling.", "check_against_measurements": "This method failed its check against measurements: r²SCAN missed 14 segregation and partition energies at silicides and germanides by 0.46 eV (root mean square), against 0.28 eV for guessing zero, though nearly all of those rest on one study each and about half weren't at equilibrium. Its shifts at the lowest site missed 22 measured changes in the effective barrier, mostly at unknown densities of dopant, by 0.26 eV, against 0.29 eV for guessing no change, and had the right sign for only 11 of the 15 that were 0.1 eV or more. No measurement tested the segregation energy from the semiconductor's interior, which site is lowest, the barriers themselves, or any value in HSE06 or at the lower density.", "numerical_checks": "In 24 cases at contacts, r²SCAN single points in VASP came within 0.08 eV of our DFT code's for one segregation energy each and any shift, and a finer k-mesh moved those by up to 0.04 eV. A longer search found no lower site for that energy but for a form of Se in Si that only a dense sheet can take. A slab thinner by a fifth moved four dopants' energies at one contact by up to 0.07 eV from the semiconductor's interior and 0.13 eV from the metal's.", "limits": "This is one ordered interface at 0 K, with one dopant atom in each cell. It has no steps, dislocations, vacancies, clusters or second phases, which can dominate a real sample, and nothing tests whether so much of the dopant would dissolve.", "interface": "Calculated figures here are r²SCAN's, unless another method is named. HfSi₂ (C49, space group Cmcm, with a = 3.66, b = 14.59 and c = 3.64 Å before straining) is laid with its (010) face on Si(001), and its [1 0 0] direction along the semiconductor's [1 1 0]. The semiconductor has r²SCAN's own lattice, and the contact is strained to fit it, by +5.3% along that direction and +5.7% across it. That leaves it under a mean tension of 8.8 GPa, which a relaxed film lacks. That stress lowers a dopant's energy inside the contact by about 0.28 eV for each 5 Å³ that it adds, and does the opposite for one that shrinks the crystal. This orientation was picked because it fits a small cell, and needn't be the one in which a real film grows. The Si ends in a plane of 4 Si, with 2 bonds between those atoms. The next plane has 4 Hf, and the one over it 4 Si. The bonds from the semiconductor to the contact, up to 1.2 times the sum of the covalent radii, are 12 Si–Hf of 2.75 to 2.96 Å and 4 Si–Si of 2.64 Å. The slab has 30 Å of the semiconductor under 15 Å of the contact. The contact's far face is held on the strained crystal's sites, and is bare. Hydrogen closes every bond of the semiconductor's far face. The learned potential PET-MAD searched over where each crystal ends and how the two lie, with single atoms of Hf and Si added or removed, and r²SCAN relaxed 7 of its lowest structures. The lowest of those was taken. Short anneals with that potential then found no lower arrangement of the same atoms. The search may have missed a lower structure, and kept only abrupt ones, so any mixing or further reaction of the two crystals is left out. The structure wasn't compared with a measured one.", "definitions": "The segregation energy is that of the cell with Cl on the lowest site found at the interface, less that with it on the lowest found in one side's interior, both as an interstitial. It is negative where the dopant prefers the interface, which reaches from about 2.8 Å under the boundary to 4.6 Å over it. The boundary is the height at which Si, below, meets HfSi₂. The energies in sites count from that lowest site at the interface. Every cell is neutral and has one dopant, so in an interior too the dopants form a sheet. Its carriers can pass to the other side, 1 to 2 nm away, so that reference isn't a bulk crystal's at a set Fermi level. The shift is the doped cell's barrier for electrons less the clean cell's, from the electrostatic potential at the deep atoms of each side, so that it includes any band bending in the first 1 to 2 nm. The barrier for holes changes by as much the other way. A barrier lies between the Fermi level and a band edge of bulk Si, and is negative where the Fermi level is in that band. Cl was also tried in place of Hf or Si, with DFT only where the potential put that near the lowest. Sites that replace different atoms are compared at the chemical potentials that the crystals Si and HfSi₂ set.", "warnings": ["In r²SCAN the fit leaves HfSi₂ under a mean tension of 8.8 GPa, which can move a misfitting dopant's energy there by tenths of an eV from a relaxed film's.", "Some of these results are doubtful; see the notes after them."], "dopant_density_in_1e14_per_cm2": 1.69, "segregation_energy_eV": {"from the interior of Si": {"r2SCAN": -2.69, "HSE06": -2.81}, "from the interior of HfSi₂": {"r2SCAN": -1.6, "HSE06": -1.86}}, "electron_barrier_shift_eV": {"r2SCAN": 0.12, "HSE06": 0.14}, "lowest_site_at_the_interface": {"relaxed_in": "r2SCAN", "place": "the interface", "sort": "as an interstitial", "height_over_the_boundary_A": -0.7, "neighbours": "2 Hf at 2.52 Å"}, "partition_energy_eV": {"inside HfSi₂ less inside Si": {"r2SCAN": -1.09, "HSE06": -0.95}}, "barriers_eV": {"r2SCAN": {"clean": {"for electrons": 0.15, "for holes": 0.63}, "doped": {"for electrons": 0.27, "for holes": 0.51}}, "HSE06": {"clean": {"for electrons": 0.28, "for holes": 0.88}, "doped": {"for electrons": 0.42, "for holes": 0.74}}}, "at_a_lower_density_in_r2SCAN": {"dopant_density_in_1e14_per_cm2": 0.42, "segregation_energy_eV": {"from the interior of Si": -2.65, "from the interior of HfSi₂": -1.8}, "electron_barrier_shift_eV": 0.0, "neighbours_at_the_interface": "2 Hf at 2.50 Å"}, "over_all_sorts_of_site_in_r2SCAN": {"lowest_sort": {"at the interface": "in place of Si", "inside Si": "as an interstitial", "inside HfSi₂": "in place of Si"}, "segregation_energy_eV": {"from the interior of Si": -3.03, "from the interior of HfSi₂": -1.12}, "electron_barrier_shift_eV": -0.08}, "sites": [{"relaxed_in": "r2SCAN", "place": "the interior of Si", "sort": "as an interstitial", "height_over_the_boundary_A": -17.2, "neighbours": "2 Si at 2.17 to 2.19 Å", "largest_move_of_another_atom_A": 0.8, "counts_as_the_interface": false, "energy_eV": {"r2SCAN": 2.7}, "raises_the_upper_ends_levels_against_the_lowers_by_eV": {"r2SCAN": 0.19}}, {"relaxed_in": "r2SCAN", "place": "the interior of Si", "sort": "as an interstitial", "height_over_the_boundary_A": -15.8, "neighbours": "2 Si at 2.17 to 2.18 Å", "largest_move_of_another_atom_A": 0.8, "counts_as_the_interface": false, "energy_eV": {"r2SCAN": 2.69, "HSE06": 2.81}, "raises_the_upper_ends_levels_against_the_lowers_by_eV": {"r2SCAN": 0.18}}, {"relaxed_in": "r2SCAN", "place": "the interface", "sort": "as an interstitial", "height_over_the_boundary_A": -0.7, "neighbours": "2 Hf at 2.52 Å", "counts_as_the_interface": true, "energy_eV": {"r2SCAN": 0.0, "HSE06": 0.0}, "electron_barrier_shift_eV": {"r2SCAN": 0.12, "HSE06": 0.14}}, {"relaxed_in": "r2SCAN", "place": "the second atomic layer of HfSi₂", "sort": "in place of Si", "height_over_the_boundary_A": 0.0, "neighbours": "4 Hf at 2.82 to 2.87 Å", "replaces_atom": 102, "moved_off_that_site_A": 1.2, "counts_as_the_interface": true, "energy_eV": {"r2SCAN": -0.34, "HSE06": -0.13}, "electron_barrier_shift_eV": {"r2SCAN": -0.08, "HSE06": -0.11}}, {"relaxed_in": "r2SCAN", "place": "the interface", "sort": "as an interstitial", "height_over_the_boundary_A": 3.1, "neighbours": "4 Hf at 2.46 to 3.01 Å and 1 Si at 2.77 Å", "largest_move_of_another_atom_A": 2.0, "counts_as_the_interface": true, "energy_eV": {"r2SCAN": 1.94}, "electron_barrier_shift_eV": {"r2SCAN": 0.0}}, {"relaxed_in": "r2SCAN", "place": "the interior of HfSi₂", "sort": "in place of Si", "height_over_the_boundary_A": 5.6, "neighbours": "4 Hf at 2.79 to 2.84 Å", "replaces_atom": 105, "counts_as_the_interface": false, "energy_eV": {"r2SCAN": 0.78}}, {"relaxed_in": "r2SCAN", "place": "the interior of HfSi₂", "sort": "in place of Si", "height_over_the_boundary_A": 5.7, "neighbours": "4 Hf at 2.80 to 2.87 Å", "replaces_atom": 111, "counts_as_the_interface": false, "energy_eV": {"r2SCAN": 0.82}}, {"relaxed_in": "r2SCAN", "place": "the interior of HfSi₂", "sort": "as an interstitial", "height_over_the_boundary_A": 12.1, "neighbours": "2 Hf at 2.55 Å", "largest_move_of_another_atom_A": 2.4, "counts_as_the_interface": false, "energy_eV": {"r2SCAN": 1.6, "HSE06": 1.86}}], "change_in_an_electrons_potential_energy": {"about": "In r²SCAN, with the dopant on that lowest site: the median over the other atoms in slices of 4 Å, against the deep atoms of Si.", "height_over_the_boundary_A": [-29, -26, -23, -18, -14, -10, -6, -2, 2, 6, 10, 14], "eV": [0.0, 0.0, 0.0, 0.0, 0.0, 0.0, 0.0, 0.04, -0.19, -0.15, -0.13, -0.12]}, "structures": {"about": "Cartesian positions in Å, both relaxed in r²SCAN. The doped one has the lowest site at the interface, and began with the dopant in a hole of the clean one. Atoms count from 1.", "cell": [[7.6993, 0.0, 0.0], [0.0, 7.6993, 0.0], [0.0, 0.0, 60.3765]], "boundary_z": 38.54, "held_atoms": [1, 2, 9, 10, 17, 18, 25, 26, 33, 34, 35, 36, 37, 38, 39, 40, 128, 129, 136, 137, 144, 145, 152, 153], "clean": ["Si 1.606 5.770 7.875", "Si 1.954 7.694 9.160", "Si 3.875 3.845 10.519", "Si 3.838 5.770 11.879", "Si 5.763 1.921 13.240", "Si 5.766 3.845 14.601", "Si 7.691 7.695 15.962", "Si 7.691 1.921 17.324", "Si 1.605 1.920 7.875", "Si 1.954 3.845 9.160", "Si 3.875 7.695 10.519", "Si 3.838 1.921 11.879", "Si 5.763 5.770 13.240", "Si 5.766 7.695 14.601", "Si 7.691 3.845 15.962", "Si 7.691 5.770 17.323", "Si 5.456 5.770 7.874", "Si 5.803 7.695 9.159", "Si 0.025 3.845 10.519", "Si 7.687 5.770 11.879", "Si 1.913 1.921 13.239", "Si 1.916 3.845 14.601", "Si 3.841 7.695 15.962", "Si 3.841 1.921 17.324", "Si 5.455 1.921 7.874", "Si 5.804 3.845 9.159", "Si 0.025 7.695 10.519", "Si 7.687 1.920 11.879", "Si 1.913 5.770 13.240", "Si 1.916 7.695 14.601", "Si 3.841 3.845 15.962", "Si 3.841 5.770 17.323", "H 0.133 5.771 7.672", "H 2.173 5.770 6.502", "H 2.171 1.922 6.502", "H 0.132 1.921 7.674", "H 6.021 5.772 6.500", "H 3.982 5.769 7.673", "H 3.981 1.922 7.673", "H 6.020 1.919 6.500", "Si 1.917 5.771 18.685", "Si 1.917 7.695 20.046", "Si 3.842 3.846 21.408", "Si 3.842 5.771 22.770", "Si 5.767 1.921 24.130", "Si 5.767 3.845 25.492", "Si 7.692 7.698 26.854", "Si 7.692 1.921 28.219", "Si 1.918 5.771 29.572", "Si 1.918 7.691 30.938", "Si 3.843 3.849 32.299", "Si 1.916 1.921 18.685", "Si 1.917 3.846 20.046", "Si 3.842 7.695 21.408", "Si 3.842 1.921 22.769", "Si 5.767 5.771 24.132", "Si 5.767 7.697 25.493", "Si 7.692 3.844 26.854", "Si 7.692 5.771 28.212", "Si 1.918 1.922 29.582", "Si 1.918 3.852 30.938", "Si 3.843 7.694 32.299", "Si 5.766 5.771 18.685", "Si 5.766 7.695 20.046", "Si 7.691 3.846 21.408", "Si 7.691 5.771 22.770", "Si 1.917 1.921 24.130", "Si 1.917 3.845 25.492", "Si 3.842 7.698 26.854", "Si 3.843 1.921 28.219", "Si 5.768 5.771 29.572", "Si 5.768 7.691 30.938", "Si 7.693 3.850 32.299", "Si 5.766 1.921 18.685", "Si 5.767 3.846 20.046", "Si 7.691 7.695 21.408", "Si 7.692 1.921 22.769", "Si 1.917 5.771 24.132", "Si 1.918 7.697 25.493", "Si 3.842 3.844 26.854", "Si 3.843 5.771 28.212", "Si 5.768 1.922 29.582", "Si 5.768 3.852 30.938", "Si 7.693 7.694 32.299", "Si 3.843 5.771 33.668", "Si 5.768 1.922 35.003", "Si 5.768 3.859 36.389", "Si 7.693 0.765 37.524", "Si 3.843 1.922 33.651", "Si 5.768 5.772 35.034", "Si 5.768 7.685 36.388", "Si 7.693 3.079 37.524", "Si 7.693 5.772 33.668", "Si 1.919 1.922 35.003", "Si 1.919 3.859 36.389", "Si 3.843 0.765 37.524", "Si 7.693 1.922 33.651", "Si 1.918 5.772 35.034", "Si 1.919 7.685 36.388", "Si 3.843 3.078 37.524", "Hf 5.768 0.003 39.339", "Si 3.844 5.771 39.687", "Hf 3.845 3.861 42.134", "Si 5.769 5.771 41.339", "Si 3.845 5.771 44.173", "Si 5.770 3.844 44.168", "Hf 5.768 3.840 39.340", "Si 3.844 1.921 39.880", "Hf 3.845 7.681 42.134", "Si 5.769 1.922 41.441", "Si 3.845 1.922 44.180", "Si 5.769 0.000 44.168", "Hf 1.919 0.003 39.339", "Si 7.693 5.771 39.689", "Hf 7.694 3.861 42.134", "Si 1.920 5.771 41.339", "Si 7.695 5.771 44.173", "Si 1.920 3.844 44.168", "Hf 1.919 3.840 39.340", "Si 7.694 1.921 39.880", "Hf 7.694 7.681 42.134", "Si 1.920 1.922 41.441", "Si 7.695 1.922 44.180", "Si 1.920 0.000 44.168", "Hf 5.770 5.772 46.241", "Si 3.846 3.846 46.912", "Hf 3.846 1.922 49.110", "Hf 5.772 3.848 53.197", "Si 3.847 1.923 53.877", "Si 5.771 3.848 48.472", "Si 3.847 3.848 51.180", "Si 5.771 1.923 51.184", "Hf 5.770 1.922 46.235", "Si 3.846 7.697 46.912", "Hf 3.846 5.772 49.110", "Hf 5.772 7.697 53.197", "Si 3.847 5.773 53.877", "Si 5.771 7.696 48.472", "Si 3.847 7.696 51.180", "Si 5.771 5.773 51.183", "Hf 1.921 5.772 46.241", "Si 7.695 3.846 46.912", "Hf 7.696 1.922 49.110", "Hf 1.922 3.848 53.197", "Si 7.697 1.923 53.877", "Si 1.921 3.848 48.472", "Si 7.696 3.848 51.180", "Si 1.921 1.923 51.184", "Hf 1.921 1.922 46.235", "Si 7.695 7.697 46.912", "Hf 7.696 5.772 49.110", "Hf 1.922 7.697 53.197", "Si 7.697 5.773 53.877", "Si 1.921 7.696 48.472", "Si 7.696 7.696 51.180", "Si 1.921 5.773 51.183"], "doped": ["Si 1.606 5.770 7.581", "Si 1.954 7.694 8.866", "Si 3.877 3.846 10.225", "Si 3.846 5.770 11.585", "Si 5.772 1.921 12.945", "Si 5.780 3.846 14.306", "Si 7.707 7.696 15.667", "Si 7.711 1.921 17.028", "Si 1.605 1.920 7.582", "Si 1.954 3.845 8.867", "Si 3.877 7.695 10.225", "Si 3.846 1.921 11.585", "Si 5.772 5.771 12.946", "Si 5.780 7.696 14.306", "Si 7.707 3.846 15.667", "Si 7.712 5.771 17.027", "Si 5.456 5.770 7.580", "Si 5.803 7.695 8.865", "Si 0.026 3.846 10.225", "Si 7.695 5.771 11.585", "Si 1.923 1.921 12.945", "Si 1.930 3.846 14.305", "Si 3.856 7.696 15.667", "Si 3.861 1.921 17.028", "Si 5.455 1.921 7.580", "Si 5.804 3.845 8.866", "Si 0.026 7.695 10.225", "Si 7.695 1.921 11.585", "Si 1.923 5.771 12.945", "Si 1.930 7.696 14.305", "Si 3.856 3.846 15.667", "Si 3.861 5.771 17.027", "H 0.133 5.771 7.379", "H 2.173 5.770 6.208", "H 2.171 1.922 6.208", "H 0.132 1.921 7.380", "H 6.021 5.772 6.207", "H 3.982 5.769 7.380", "H 3.981 1.922 7.380", "H 6.020 1.919 6.206", "Si 1.938 5.771 18.389", "Si 1.943 7.695 19.752", "Si 3.872 3.848 21.111", "Si 3.877 5.772 22.474", "Si 5.801 1.922 23.836", "Si 5.806 3.844 25.202", "Si 7.742 7.702 26.555", "Si 7.748 1.922 27.926", "Si 1.965 5.772 29.293", "Si 1.969 7.686 30.674", "Si 3.934 3.868 31.997", "Si 1.938 1.922 18.391", "Si 1.943 3.847 19.752", "Si 3.872 7.695 21.111", "Si 3.878 1.922 22.470", "Si 5.801 5.772 23.842", "Si 5.806 7.699 25.202", "Si 7.742 3.842 26.555", "Si 7.752 5.772 27.905", "Si 1.964 1.923 29.314", "Si 1.969 3.858 30.674", "Si 3.934 7.677 31.997", "Si 5.788 5.771 18.387", "Si 5.793 7.695 19.748", "Si 7.717 3.848 21.111", "Si 7.722 5.772 22.475", "Si 1.952 1.922 23.823", "Si 1.957 3.843 25.186", "Si 3.875 7.702 26.556", "Si 3.878 1.922 27.927", "Si 5.815 5.772 29.232", "Si 5.820 7.677 30.602", "Si 7.708 3.869 32.000", "Si 5.788 1.922 18.388", "Si 5.793 3.847 19.748", "Si 7.717 7.695 21.111", "Si 7.721 1.922 22.470", "Si 1.952 5.772 23.832", "Si 1.957 7.701 25.186", "Si 3.875 3.842 26.556", "Si 3.874 5.772 27.906", "Si 5.815 1.923 29.270", "Si 5.820 3.868 30.602", "Si 7.708 7.677 32.000", "Si 3.943 5.773 33.400", "Si 5.827 1.923 34.802", "Si 5.816 3.836 36.242", "Si 7.824 0.765 37.323", "Si 3.977 1.923 33.314", "Si 5.827 5.773 34.867", "Si 5.817 7.709 36.242", "Si 7.824 3.083 37.322", "Si 7.712 5.773 33.405", "Si 1.981 1.923 34.500", "Si 1.972 3.741 35.930", "Si 3.814 0.756 37.322", "Si 7.677 1.923 33.318", "Si 1.982 5.773 34.698", "Si 1.972 7.805 35.930", "Si 3.814 3.089 37.323", "Hf 5.805 0.018 39.253", "Si 3.941 5.772 39.885", "Hf 3.802 3.841 42.136", "Si 5.740 5.772 41.460", "Si 3.820 5.772 44.185", "Si 5.733 3.834 44.183", "Hf 5.805 3.826 39.253", "Si 3.880 1.922 39.815", "Hf 3.803 7.702 42.136", "Si 5.744 1.922 41.417", "Si 3.822 1.923 44.196", "Si 5.734 0.011 44.183", "Hf 1.962 0.037 39.343", "Si 7.621 5.772 39.974", "Hf 7.660 3.839 42.149", "Si 1.913 5.772 41.366", "Si 7.682 5.772 44.190", "Si 1.885 3.848 44.184", "Hf 1.961 3.807 39.343", "Si 7.708 1.922 39.854", "Hf 7.660 7.705 42.149", "Si 1.875 1.922 41.506", "Si 7.668 1.922 44.204", "Si 1.884 -0.003 44.184", "Hf 5.747 5.772 46.235", "Si 3.827 3.848 46.923", "Hf 3.838 1.923 49.111", "Hf 5.772 3.848 53.197", "Si 3.847 1.923 53.877", "Si 5.760 3.848 48.479", "Si 3.841 3.848 51.182", "Si 5.765 1.923 51.184", "Hf 5.744 1.923 46.250", "Si 3.827 7.696 46.923", "Hf 3.839 5.772 49.110", "Hf 5.772 7.697 53.197", "Si 3.847 5.773 53.877", "Si 5.760 7.697 48.479", "Si 3.841 7.697 51.182", "Si 5.766 5.773 51.184", "Hf 1.901 5.772 46.248", "Si 7.676 3.848 46.921", "Hf 7.689 1.923 49.110", "Hf 1.922 3.848 53.197", "Si 7.697 1.923 53.877", "Si 1.909 3.849 48.483", "Si 7.691 3.849 51.182", "Si 1.915 1.923 51.185", "Hf 1.900 1.922 46.245", "Si 7.676 7.697 46.921", "Hf 7.688 5.772 49.109", "Hf 1.922 7.697 53.197", "Si 7.697 5.773 53.877", "Si 1.909 7.696 48.483", "Si 7.691 7.696 51.182", "Si 1.917 5.773 51.186", "Cl 9.476 5.773 37.775"]}, "notes_on_the_results": {"warnings": ["At the interface r²SCAN puts Cl 0.34 eV lower in place of Si, so the main values aren't those of its lowest site.", "A form of the main sites' sort that r²SCAN puts up to 0.4 eV lower was set aside, in which an atom beside Cl bonds to one beside its copy in the next cell. Where such forms were tried in a wider cell of bulk-like Si, they didn't survive.", "Inside HfSi₂, r²SCAN puts Cl 0.82 eV lower in place of Si, so the main value from there isn't counted from its lowest site.", "In r²SCAN the segregation energy from HfSi₂ changes by −0.20 eV at the lower density, so the main value isn't a lone dopant's.", "1 of the relaxed structures had rearranged the cell in a way that also lowers the clean one, and was set aside. So the clean structure isn't the lowest of its composition."]}, "run_times": ["r²SCAN relaxation in our DFT code, 43 runs (156 to 157 atoms): 170 to 1,975 s each on 16 vCPUs (AMD EPYC).", "search of the dopant's sites with the learned potential PET-MAD (156 atoms): 666 s on 16 vCPUs (Intel Xeon).", "r²SCAN single point in our DFT code, 22 runs (2 to 157 atoms): 3 to 549 s each on 16 vCPUs (AMD EPYC).", "run in our DFT code that needed a larger machine, 4 runs (157 atoms): 567 to 2,518 s each on 16 vCPUs (AMD EPYC).", "r²SCAN relaxation in our DFT code, 4 runs (157 atoms): 370 to 1,714 s each on 32 vCPUs (AMD EPYC).", "run in our DFT code that needed a larger machine, 9 runs (156 to 625 atoms): 159 to 1,154 s each on 32 vCPUs (AMD EPYC).", "HSE06 single point in our DFT code, 5 runs (156 to 157 atoms): 452 to 818 s each on 60 vCPUs (Intel Xeon).", "HSE06 single point in our DFT code, 5 runs (156 to 157 atoms): 278 to 372 s each on 32 vCPUs (AMD EPYC).", "HSE06 single point in our DFT code (2 atoms): 7 s on 16 vCPUs (AMD EPYC).", "run in our DFT code that needed a larger machine, 4 runs (624 to 625 atoms): 1,059 to 1,684 s each on 60 vCPUs (Intel Xeon).", "r²SCAN relaxation in our DFT code, 4 runs (624 to 625 atoms): 923 to 2,504 s each on 60 vCPUs (Intel Xeon).", "r²SCAN single point in our DFT code, 4 runs (624 to 625 atoms): 341 to 757 s each on 60 vCPUs (Intel Xeon).", "r²SCAN band edges of a bulk crystal in our DFT code, 2 runs (2 atoms): 5 s each on 16 vCPUs (AMD EPYC).", "HSE06 band edges of a bulk crystal in our DFT code (2 atoms): 7 s on 16 vCPUs (AMD EPYC)."]}